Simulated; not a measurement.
{"formula": "Ba2Pd3CuSb4", "space_group": "P-4m2", "property": "relaxed structure and formation energy", "method": {"name": "r²SCAN", "program": "dft", "known_error": "On compounds other than oxides and halides in our tests, it missed measured formation enthalpies by 0.06 eV per atom and volumes by 1.6% on average. Its competing phases and elements may have used any of our builds. Put on one zero, their energies agreed within 0.13 meV per atom in nine of ten, but about one magnetic run in fifty ended in another state."}, "notes": ["A learned potential took the relaxation's first steps, and DFT finished it. No distortion of lower symmetry was looked for, except any that an order of spins or orbitals brings, so the crystal may be unstable against one.", "The values with spin–orbit coupling rest on a further run, with no atom moved. All the others leave it out.", "The hull is built from a list of measured and predicted phases of these elements, in the same method. Most of those were relaxed by a learned potential and then loosely by DFT, which in a few left the potential's cell as it was.", "In our tests the cohesive energies of 22 transition metals missed by 0.4 eV per atom on average, and a compound carries its elements' errors in proportion.", "The states at the Fermi level are averaged over about 0.1 eV.", "A label such as Pd1 counts that element's sites, in the structure's order.", "The formation energy is relative to bcc Ba, fcc Pd (ferromagnetic in r²SCAN, unlike the real metal; the moments lower that metal by about 10 meV per Pd atom), fcc Cu and rhombohedral Sb.", "Our list of phases has no other structure of this formula, so none was compared."], "structure": {"cell": {"a": 4.744, "c": 10.832}, "sites": [["Ba", "2g", 0, 0.5, 0.2423], ["Pd", "1a", 0, 0, 0], ["Pd", "2g", 0, 0.5, 0.6235], ["Cu", "1b", 0.5, 0.5, 0], ["Sb", "1c", 0.5, 0.5, 0.5], ["Sb", "1d", 0, 0, 0.5], ["Sb", "2g", 0, 0.5, 0.8769]], "relaxed_in": "r²SCAN", "before_relaxation": {"source": "a calculated one from the Alexandria database", "space_group": "P-4m2", "cell": {"a": 4.789, "c": 10.861}, "sites": [["Ba", "2g", 0, 0.5, 0.2421], ["Pd", "1a", 0, 0, 0], ["Pd", "2g", 0, 0.5, 0.6243], ["Cu", "1b", 0.5, 0.5, 0], ["Sb", "1c", 0.5, 0.5, 0.5], ["Sb", "1d", 0, 0, 0.5], ["Sb", "2g", 0, 0.5, 0.8769]]}}, "values": {"formation_energy_eV_per_atom": -0.789, "energy_above_hull_meV_per_atom": 6, "cohesive_energy_eV_per_atom": 3.83, "band_gap_eV": 0.0, "states_at_fermi_level_per_eV_per_atom": 0.49, "unenhanced_sommerfeld_coefficient_mJ_per_K2_per_mol_of_atoms": 1.14, "density_g_per_cm3": 7.79, "volume_Å3_per_atom": 24.38, "magnetic_order": "none", "formation_energy_with_spin_orbit_eV_per_atom": -0.786, "band_gap_with_spin_orbit_eV": 0.0, "states_at_fermi_level_with_spin_orbit_per_eV_per_atom": 0.48, "dimensions_of_bonding": 3, "is_polar": false, "nearest_neighbours_Å": {"Cu–Sb": 2.72, "Pd–Sb": 2.72, "Ba–Pd": 3.54}, "neighbours": {"Ba": "6 Pd (2 at 3.54 and 4 at 3.66 Å), 2 Cu at 3.54 Å and 8 Sb (4 at 3.59 and 4 at 3.66 Å) [1 more Sb at 3.96 Å]", "Pd1": "4 Sb at 2.72 Å, 4 Cu at 3.35 Å and 4 Ba at 3.54 Å", "Pd2": "5 Sb (4 at 2.72 and 1 at 2.74 Å) and 4 Ba at 3.66 Å", "Cu": "4 Sb at 2.72 Å, 4 Pd at 3.35 Å and 4 Ba at 3.54 Å", "Sb1 and Sb2": "4 Pd at 2.72 Å, 4 Sb at 3.35 Å and 4 Ba at 3.66 Å", "Sb3": "3 Pd (2 at 2.72 and 1 at 2.74 Å), 2 Cu at 2.72 Å and 4 Ba at 3.59 Å [1 more Ba at 3.96 Å]"}, "lowest_mixture_of_other_formulas": [{"formula": "BaPd2Sb2", "space_group": "P4/nmm", "share_of_atoms": 0.5, "formation_energy_eV_per_atom": -0.866, "structure_is_from": "the Materials Project"}, {"formula": "BaPdSb2", "space_group": "Cmcm", "share_of_atoms": 0.4, "formation_energy_eV_per_atom": -0.907, "structure_is_from": "the Materials Project"}, {"formula": "Cu", "share_of_atoms": 0.1}], "energy_above_that_mixture_meV_per_atom": 6}, "notes_on_the_results": {"notes": ["No lower state came from starting with parallel or opposed spins."]}, "run_times": {"relaxation_and_ground_state": ["The learned potential PET-MAD, first guess at the structure, which DFT may not use (10 atoms): 13 s on 4 vCPUs (AMD EPYC).", "r²SCAN single point, 10 runs: from 12 s (10 atoms, 128 k-points, light settings) to 64 s (20 atoms, 64 k-points, spin-polarised, light settings) on 4 vCPUs (AMD EPYC), summing to 5.2 min.", "r²SCAN single point (20 atoms, 64 k-points, spin-polarised, light settings): 34 s on 16 vCPUs (AMD EPYC).", "r²SCAN relaxation (10 atoms, 192 k-points, 4 steps): 11 s on 16 vCPUs (AMD EPYC).", "r²SCAN single point with band energies (10 atoms, 196 k-points, bands at 93 k-points): 14 s on 16 vCPUs (AMD EPYC).", "r²SCAN single point with density of states (10 atoms, 72 k-points, 576-point k-mesh for the density of states): 31 s on 4 vCPUs (AMD EPYC).", "r²SCAN+SOC single point with density of states (10 atoms, 72 k-points, 576-point k-mesh for the density of states): 36 s on 16 vCPUs (AMD EPYC).", "Together these used 49 vCPU-minutes."]}}